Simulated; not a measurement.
{"formula": "Sr2ZnTeS5", "space_group": "Cmc2_1", "property": "electronic permittivity and Born charges", "method": {"name": "HSE06 perturbation theory, with the ions held, on the structure from r²SCAN", "program": "dft", "known_error": "In our tests of HSE06 on 19 crystals without moments, the electronic permittivity was typically 2% from the measured one, and at worst 35% too low."}, "notes": ["The values leave out spin–orbit coupling."], "caution": "Some of these results are doubtful; see the notes after them.", "structure": {"cell": {"a": 3.979, "b": 17.471, "c": 12.392}, "sites": [["Sr", "4a", 0, 0.097, 0], ["Sr", "4a", 0, 0.1228, 0.3706], ["Zn", "4a", 0, 0.4418, 0.227], ["Te", "4a", 0, 0.2192, 0.6524], ["S", "4a", 0, 0.056, 0.6275], ["S", "4a", 0, 0.2717, 1.0027], ["S", "4a", 0, 0.3004, 0.2953], ["S", "4a", 0, 0.3601, 0.6782], ["S", "4a", 0, 0.499, 0.3913]], "relaxed_in": "r²SCAN", "starting_structure": "a calculated one from the Alexandria database"}, "values": {"electronic_permittivity": null, "refractive_index": null, "principal_refractive_indices": null, "birefringence": null, "reflectance_below_the_gap": null, "electronic_polarisability_Å3_per_formula_unit": null, "electronic_permittivity_tensor": null, "born_charges_e": null}, "ground_state": {"method": "r²SCAN", "program": "dft", "energy_above_hull_meV_per_atom": 52, "magnetic_order": "none"}, "notes_on_the_results": {"notes": ["Those differ slightly, which adds to the error of any difference between the runs, and can by itself fail a check.", "The numbers that follow are only as calculated, and are too unsure to count as results. The response to a field didn't converge with the k-points of our usual mesh, and no finer one was run.", "Electronic permittivity ε∞, with the ions held: 9.43 along a, 6.43 along b and 6.27 along c, with a mean of 7.38. Well below the gap and above the vibrations, the mean gives a refractive index of 2.716, and the birefringence is 0.567.", "Born charges in e, as means over directions, with their range over an element's sites: Sr +2.72 to +2.83, Zn +1.92, Te +6.33, S −3.46 to −2.19.", "Where the gap without exact exchange is narrow or closed, as it is here, HSE06's electronic permittivity can be far off.", "The structure's stability wasn't tested in HSE06. In r²SCAN a vibration at Γ is imaginary, at 137i cm⁻¹.", "The remaining notes are on the crystal's structure and ground state.", "Without spin–orbit coupling, a narrow gap in r²SCAN of a compound of Sb, Te, Hg or Tl can be too wide as well as too narrow."]}, "run_times": {"this_property": ["HSE06 single point (18 atoms, 20 k-points): 43 s on 16 vCPUs (Intel Xeon).", "HSE06 DFPT permittivity and Born charges with their ground state (18 atoms, 20 k-points): 20 min on 32 vCPUs (Intel Xeon).", "r²SCAN DFPT permittivity and Born charges with their ground state (18 atoms, 20 k-points): 2.0 min on 16 vCPUs (Intel Xeon).", "r²SCAN DFPT permittivity and Born charges with their ground state (18 atoms, 81 k-points, 300-point k-mesh for the density and further k-points of its own for the field's response): 4.3 min on 16 vCPUs (Intel Xeon).", "Together these used 13 vCPU-hours."]}}